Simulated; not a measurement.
{"formula": "PdP2O6", "space_group": "Pmna", "property": "orbital make-up of the electronic states", "method": {"name": "r²SCAN, with Löwdin's projections of the states", "program": "our DFT code", "known_error": "In our tests on 61 crystals, our DFT code and VASP agreed within 0.05 eV on a centre and 1 point on a share nine times in ten, but another choice of orbitals often changes a share by 10 to 60% of itself, and typically moves a centre by 0.1 eV, or by 0.3 for an early metal's d and 0.7 for a metal's p."}, "notes": ["Our DFT code projects the states on free atoms' orbitals, made orthogonal by Löwdin's method, and our own script averages over energy, so counts and shares are approximate.", "A shell's centre is the mean energy of the middle 80% of its filled states, over all its element's atoms, and its marks are the means around their 10% and 90% points. Its count includes its share of the bonds, so a formally empty shell has one too.", "Energies are from the valence-band top, and states are counted down to −12 eV. A shell may have gaps between its marks, so its centre is a mean and needn't be a level. Weight in a distant band can pull a mark far out, and the centre too.", "The shares of the highest filled and the lowest empty state are means over any states that are degenerate with them. Those within 0.3 eV can differ, since a flatter band nearby can outweigh that state.", "The rest of the states lies in shells that aren't named, such as most elements' outer s, or in no orbital, as between the atoms. Most metals' empty p shells aren't projected on, so their neighbours' counts and shares take in part of that weight.", "The remaining notes are on the crystal's structure and ground state.", "In our tests on compounds of Rh, Ir, Pd, Pt or Au with oxygen or a halogen, the gap in r²SCAN was typically 30 to 50% narrower than HSE06's, which may itself be too wide."], "caution": "Some of these results are doubtful; see the notes after them.", "structure": {"cell": {"a": 12.495, "b": 4.582, "c": 4.271}, "sites": [["Pd", "2a", 0, 0, 0], ["P", "4f", 0.1722, 0.5, 0], ["O", "4g", 0.25, 0.3523, 0.25], ["O", "8i", 0.1135, 0.2642, 0.8287]], "relaxed_in": "r²SCAN", "starting_structure": "a measured one from the Crystallography Open Database"}, "values": {"filled_shells": {"Pd 4d": {"electrons_per_atom": 8.5, "centre_eV": -1.23, "lower_mark_eV": -5.4, "upper_mark_eV": -0.2}, "P 3p": {"electrons_per_atom": 1.1, "centre_eV": -6.98, "lower_mark_eV": -10.7, "upper_mark_eV": -3.0}, "O 2p": {"electrons_per_atom": 4.9, "centre_eV": -4.46, "lower_mark_eV": -8.2, "upper_mark_eV": -2.0}}, "shares_within_0.3_eV_of_the_valence_band_top_percent": {"Pd 4d": 73, "O 2p": 20, "P 3p": 1, "the rest": 7}, "shares_within_0.3_eV_of_the_conduction_band_bottom_percent": {"Pd 4d": 57, "O 2p": 29, "P 3p": 3, "the rest": 11}, "shares_of_the_highest_filled_state_percent": {"Pd 4d": 73, "O 2p": 21, "the rest": 5}, "shares_of_the_lowest_empty_state_percent": {"Pd 4d": 57, "O 2p": 25, "P 3p": 7, "the rest": 11}}, "ground_state": {"method": "r²SCAN", "program": "our DFT code", "energy_above_hull_meV_per_atom": 0, "magnetic_order": "none"}, "notes_on_the_results": {"notes": ["What a shell has below the lowest energy that is counted, as in the 2s bands of N, O and F, is left out, so its count can be short. That limit may run through a band here, so the marks and centres of P 3p may depend on it."]}, "run_times": {"this_property": ["Our DFT code, r²SCAN single point with density of states (18 atoms, 108 k-points, 780-point k-mesh for the density of states): 16 s on 16 vCPUs (AMD EPYC)."]}}